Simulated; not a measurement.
{"formula": "WRh2Cu", "space_group": "Pmmn", "property": "electric field gradients and quadrupole couplings", "method": {"name": "r²SCAN", "program": "dft", "known_error": "In our tests on 74 crystals, 83 quadrupole couplings of various elements lay typically 10% from the measured ones, and within 25% four times in five, though small ones can be far off."}, "notes": ["The gradients are for atoms at rest. Vzz is the tensor's principal value of largest size. A coupling is the size of eQVzz/h, for the isotope's tabulated quadrupole moment Q (Stone, IAEA, INDC(NDS)-0833, 2021).", "Spin–orbit coupling is left out, which can move the gradients at and beside W. In our tests it moved some heavy elements' by next to nothing, and Bi's in Bi₂Se₃ by over half.", "We haven't compared a gradient at W with measurement, so the known error doesn't cover it."], "caution": "Some of these results are doubtful; see the notes after them.", "values": {"sites": {"W": {"Vzz_1e21_V_per_m2": 6.85, "asymmetry": 0.54}, "Rh": {"Vzz_1e21_V_per_m2": -2.92, "asymmetry": 0.18}, "Cu": {"Vzz_1e21_V_per_m2": 1.9, "asymmetry": 0.22, "Vzz_axis": "along b (towards a neighbouring W)", "isotope": "63Cu", "quadrupole_coupling_size_MHz": 10.1, "highest_NQR_line_MHz": 5.08}}}, "structure": {"origin_choice": 2, "cell": {"a": 4.337, "b": 5.457, "c": 4.601}, "sites": [["W", "2a", 0.25, 0.25, 0.1652], ["Rh", "4e", 0.25, 0.0023, 0.6833], ["Cu", "2b", 0.25, 0.75, 0.177]], "relaxed_in": "r²SCAN", "starting_structure": "a calculated one from the Alexandria database"}, "ground_state": {"method": "r²SCAN", "program": "dft", "energy_above_hull_meV_per_atom": 40, "magnetic_order": "none"}, "notes_on_the_results": {"notes": ["By Löwdin's projections, Cu's d orbitals hold 9.65 electrons, and dxy + dx²−y² − (dxz + dyz)/2 − dz² is +0.03, with z along the axis of Vzz. These counts move charge from anions to cations, so they compare only between sites with like neighbours, and to about 0.03 electron. A positive imbalance makes Vzz more positive, but uneven p orbitals, which aren't counted, often outweigh it.", "At W and Rh, a coarser mesh of k-points may change the gradient by up to a quarter, or by 0.04 × 10²¹ V/m² where it is small."]}, "run_times": {"this_property": ["r²SCAN single point with electric field gradients, 2 runs (8 atoms): 15 s (1,760 k-points) and 26 s (3,640 k-points) on 16 vCPUs (AMD EPYC).", "r²SCAN single point (8 atoms, 864 k-points): 53 s on 4 vCPUs (Intel Xeon).", "Together these used 14 vCPU-minutes."]}}